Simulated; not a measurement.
{"formula": "La2Al", "space_group": "Pnma", "property": "plasma frequency and Fermi velocity", "method": {"name": "r²SCAN", "program": "The DFT code and BoltzTraP2 26.3.1", "known_error": "In our tests on 28 metals, its plasma frequencies missed the measured ones by 13% in the median and were mostly too high, most of all in the magnets Fe and FeSn, at 1.7 and 2.6 times the measured."}, "notes": ["BoltzTraP2 interpolated the bands from 675 irreducible k-points. The sums over the Fermi surface are at 300 K, without spin–orbit coupling. The plasma frequency is Drude's, unscreened. All electrons are taken to have one mean free path λ, which isn't calculated. Correlations that make electrons heavier are left out."], "values": {"plasma_frequency_eV": 2.09, "rms_fermi_velocity_1e5_m_per_s": 2.68, "resistivity_times_mean_free_path_1e-16_ohm_m2": 31.9, "lowest_plasma_frequency_eV": 1.72, "highest_plasma_frequency_eV": 2.35, "resistivity_times_mean_free_path_along_best_axis_1e-16_ohm_m2": 26.0, "resistivity_times_mean_free_path_along_worst_axis_1e-16_ohm_m2": 44.6}, "structure": {"cell": {"a": 6.887, "b": 5.393, "c": 9.941}, "sites": [["La", "4c", 0.0037, 0.25, 0.1952], ["La", "4c", 0.2118, 0.25, 0.581], ["Al", "4c", 0.2242, 0.25, 0.9019]], "relaxed_in": "r²SCAN", "starting_structure": "a calculated one from the Alexandria database"}, "ground_state": {"method": "r²SCAN", "program": "dft", "energy_above_hull_meV_per_atom": 16, "magnetic_order": "none"}, "notes_on_the_results": {"notes": ["The plasma frequency is 2.35 eV along b, 2.14 along c and 1.72 along a, with a root mean square of 2.09. On their own k-mesh, these sums have 0.72 states per eV and atom at the Fermi level.", "The resistivity times λ is 26.0 × 10⁻¹⁶ Ω m² along b, 30.3 along c and 44.6 along a, with a harmonic mean of 31.9.", "The remaining notes are on the crystal's structure and ground state.", "An estimate puts this formula's other structure higher. It rests on a stored DFT result in the DFT code's r²SCAN+rVV10, shifted by a fit to the scale of the DFT code's r²SCAN. Only the shift depends on a structure that a learned potential relaxed."]}, "run_times": {"this_property": ["r²SCAN single point with band energies, 7 runs (12 atoms, 120 k-points): from 13 s (bands at 48 k-points) to 40 s (bands at 320 k-points) on 16 vCPUs (AMD EPYC), summing to 2.9 min.", "BoltzTraP2, band interpolation and Boltzmann transport, 4 runs (12 atoms, 10 bands): from 2 s (48 irreducible k-points) to 4 s (675 irreducible k-points) on 4 vCPUs (Intel Xeon), summing to 11 s.", "Together these used 47 vCPU-minutes."]}}